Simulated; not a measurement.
{"formula": "Ba4In2Te2S5", "space_group": "P4/mbm", "property": "electronic permittivity and Born charges", "method": {"name": "HSE06 perturbation theory, with the ions held, on the structure from r²SCAN+rVV10", "program": "dft", "known_error": "In our tests of HSE06 on 19 crystals without moments, the electronic permittivity was typically 2% from the measured one, and at worst 35% too low."}, "notes": ["Those differ slightly, which adds to the error of any difference between the runs, and can by itself fail a check.", "The indices and the reflectance, at normal incidence, hold well below the gap and above the vibrations, and the polarisability is by Clausius and Mossotti's relation. A single permittivity is a mean over directions, and the single index and the reflectance follow from the mean electronic permittivity. The principal indices are listed lowest first, and the birefringence is their spread.", "Tensors have x along a and y in the plane of a and b, and a Born tensor is that of the atom at its site's listed position, with a row for each direction of the field. An element's sites are numbered in the structure's order.", "The structure's stability wasn't tested in HSE06.", "The values leave out spin–orbit coupling.", "The remaining notes are on the crystal's structure and ground state.", "The gap in r²SCAN+rVV10 is typically 20 to 30% too narrow, by our tests.", "With spin–orbit coupling a gap in r²SCAN+rVV10 is usually too narrow, so it needn't be nearer the real one than the gap without."], "caution": "Some of these results are doubtful; see the notes after them.", "values": {"electronic_permittivity": 5.68, "refractive_index": 2.38, "principal_refractive_indices": [2.348, 2.348, 2.45], "birefringence": 0.102, "reflectance_below_the_gap": 0.167, "electronic_polarisability_Å3_per_formula_unit": 56.2, "electronic_permittivity_tensor": [[5.51, 0, 0], [0, 5.51, 0], [0, 0, 6.0]], "born_charges_e": [{"site": "Ba1", "mean": 2.77, "tensor": [[2.8, 0.13, 0], [-0.13, 2.8, 0], [0, 0, 2.7]]}, {"site": "Ba2", "mean": 2.84, "tensor": [[2.71, -0.07, 0], [-0.07, 2.71, 0], [0, 0, 3.08]]}, {"site": "In", "mean": 2.63, "tensor": [[2.38, -0.34, 0], [-0.34, 2.38, 0], [0, 0, 3.12]]}, {"site": "Te", "mean": -1.77, "tensor": [[-1.83, -0.09, 0], [-0.09, -1.83, 0], [0, 0, -1.65]]}, {"site": "S1", "mean": -2.74, "tensor": [[-2.55, 0.23, 0], [-0.23, -2.55, 0], [0, 0, -3.12]]}, {"site": "S2", "mean": -2.55, "tensor": [[-2.4, -0.27, -0.2], [-0.27, -2.4, -0.2], [-0.39, -0.39, -2.85]]}]}, "structure": {"cell": {"a": 8.37, "c": 11.042}, "sites": [["Ba", "4e", 0, 0, 0.2815], ["Ba", "4g", 0.1576, 0.6576, 0], ["In", "4f", 0, 0.5, 0.3396], ["Te", "4h", 0.185, 0.685, 0.5], ["S", "2a", 0, 0, 0], ["S", "8k", 0.3433, 0.8433, 0.1952]], "relaxed_in": "r²SCAN+rVV10", "starting_structure": "a calculated one from the Materials Project"}, "ground_state": {"method": "r²SCAN+rVV10", "program": "dft", "energy_above_hull_meV_per_atom": 0, "magnetic_order": "none"}, "notes_on_the_results": {"notes": ["The field's k-mesh was a little too coarse. So HSE06's response is corrected by two thirds of the change that r²SCAN shows from that mesh to a converged one, since HSE06's electronic permittivity changed by about that share in our tests. Uncorrected, the mean electronic permittivity is 5.56."]}, "run_times": {"this_property": ["HSE06 single point (26 atoms, 8 k-points): 31 s on 16 vCPUs (AMD EPYC).", "HSE06 DFPT permittivity and Born charges with their ground state (26 atoms, 8 k-points): 15 min on 32 vCPUs (AMD EPYC).", "r²SCAN DFPT permittivity and Born charges with their ground state (26 atoms, 8 k-points): 88 s on 16 vCPUs (AMD EPYC).", "r²SCAN DFPT permittivity and Born charges with their ground state (26 atoms, 36 k-points, further k-points of its own for the field's response): 39 s on 16 vCPUs (AMD EPYC).", "Together these used 8.7 vCPU-hours."]}}